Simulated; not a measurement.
{"formula": "Y4ZnN2S", "space_group": "P-6m2", "property": "optical response and colour of a metal", "method": {"name": "r²SCAN", "program": "dft", "known_error": "In our tests on 21 metals, its reflectance near 633 nm missed the measured one by 4 percentage points in the median, but by 19 to 28 in copper, TiN and AuAl₂, and in an earlier test by 38 in VN."}, "notes": ["The spectrum is that of independent particles, without local fields or spin–orbit coupling. The free electrons' damping isn't calculated, but taken as 0.1 eV. The transitions between bands are smeared by 0.1 eV, and their lifetimes, which would smooth peaks and dips, are left out.", "A reflectance is a flat surface's at normal incidence, and the colour is that of its mirror reflection in daylight. They and ε are means over polarisations. The film is free-standing and has that mean ε, and the sunlight is AM1.5G. The sphere is far smaller than the wavelength, and a value for a range is a mean over photon energy. The dip is the lowest clear local minimum from 390 to 750 nm, and its place is only rough.", "The lowest plasmon is taken as the first energy at which ε₁ rises through zero with an ε₂ under 2, or under 5 if that zero is sharp. The strongest peak of energy loss can lie far higher. Over 8 eV ε₁ often grazes zero, so the plasmon can be many eV wide, and another zero could have counted. Its energy hasn't been tested against measurement."], "structure": {"cell": {"a": 3.587, "c": 13.501}, "sites": [["Y", "2g", 0, 0, 0.36], ["Y", "2h", "1/3", "2/3", 0.163], ["Zn", "1a", 0, 0, 0], ["N", "2i", "2/3", "1/3", 0.2706], ["S", "1d", "1/3", "2/3", 0.5]], "relaxed_in": "r²SCAN", "starting_structure": "a calculated one from the Open Quantum Materials Database"}, "values": {"unscreened_plasma_energy_of_free_electrons_eV": 2.52, "least_unscreened_plasma_energy_over_polarisations_eV": 0.78, "polarisation_of_plasmon_and_onset": "across c", "lowest_plasmon_eV": 13.67, "interband_onset_eV": null, "reflectance_percent": {"450 nm": 26, "550 nm": 27, "633 nm": 33, "650 nm": 36}, "permittivity_at_633_nm": {"ε1": 0.56, "ε2": 6.2}, "dip_in_reflectance": {"wavelength_nm": 410, "reflectance_percent": 22}, "interband_ε2": {"0.5 eV": 19, "0.75 eV": 23, "1 eV": 36, "1.25 eV": 19, "1.5 eV": 7.8, "2 eV": 5.9, "3 eV": 4.5, "5 eV": 5.4}, "colour_CIELAB": {"L*": 60, "a*": 0, "b*": 3, "C*": 3}, "sunlight_absorbed_by_an_opaque_piece_percent": 57, "daylight_through_a_10_nm_film_percent": 54, "width_of_hyperbolic_range_eV": 0.09, "absorption_of_a_small_sphere_in_water_um2_per_um3": {"400 to 700 nm": 22, "700 to 1350 nm": 11}, "mean_interband_ε2_from_800_to_2500_nm": 21}, "ground_state": {"method": "r²SCAN", "program": "dft", "energy_above_hull_meV_per_atom": 113, "magnetic_order": "none"}, "notes_on_the_results": {"notes": ["The free electrons' plasma energy is 2.52 eV (3.0 across c and 0.8 along c). The plasmon is given for light polarised across c, where the crystal conducts best. That polarisation's ε₁ first rises through zero at 0.52 eV, but with an ε₂ of 10 that is too damped to count as a plasmon. The lowest zero that is sharp, or has little loss, is the plasmon at 13.67 eV.", "Up to 8 eV, the mean ε₂ of the transitions between bands has local peaks of 36 at 1.0 eV and 6.6 at 3.9 eV. For light polarised across c, the ε₂ of the transitions between bands is already over 1 at 0.3 eV, the lowest energy that is looked at, so no onset is given. A clear window, in which it stays under 1 just above the plasmon, is looked for only where the plasmon lies under 5 eV.", "At 633 nm, depending on the polarisation, it reflects 30% across c and 37% along c, a contrast of 7 points.", "Between 0.5 and 5 eV, a small sphere of it in water absorbs with its most prominent peak at 1.92 eV, where its cross-section for each volume is 25 μm² per μm³ and ε is −0.38 + 5.0i for the polarisation that absorbs most. By 5 eV that cross-section has risen further, to 35. The sphere's plasmon needs ε₁ near −3.5 and a small ε₂.", "From 0.3 eV, the lowest energy that is looked at, to 0.39 eV the crystal is hyperbolic: ε₁ is negative for one polarisation and positive for another, and in both larger in size than ε₂. The loss matters least at 0.30 eV, where ε is −67 + 33i across c and 50 + 29i along c. Its upper end is set by the positive ε₁, and just beyond it ε is 44 + 45i along c."]}, "run_times": {"this_property": ["r²SCAN single point with independent-particle optics (8 atoms, 576 k-points, 102 bands, k·p interpolation between the k-points): 1.9 min on 4 vCPUs (Intel Xeon)."]}}